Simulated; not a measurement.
{"formula": "Hf4N3", "space_group": "C2/m", "property": "electric field gradients and quadrupole couplings", "method": {"name": "r²SCAN", "program": "dft", "known_error": "In our tests on 74 crystals, 83 quadrupole couplings of various elements lay typically 10% from the measured ones, and within 25% four times in five, though small ones can be far off."}, "notes": ["The gradients are for atoms at rest. Vzz is the tensor's principal value of largest size. A coupling is the size of eQVzz/h, for the isotope's tabulated quadrupole moment Q (Stone, IAEA, INDC(NDS)-0833, 2021). A site's number counts its element's sites in the structure's order.", "Spin–orbit coupling is left out, which can move the gradients at and beside Hf. In our tests it moved some heavy elements' by next to nothing, and Bi's in Bi₂Se₃ by over half."], "caution": "Some of these results are doubtful; see the notes after them.", "structure": {"cell": {"a": 11.876, "b": 3.177, "c": 5.552, "beta": 117.69}, "sites": [["Hf", "4i", 0.1255, 0, 0.4526], ["Hf", "4i", 0.374, 0, 0.034], ["N", "2a", 0, 0, 0], ["N", "4i", 0.2589, 0, 0.2572]], "relaxed_in": "r²SCAN", "starting_structure": "a calculated one from the Alexandria database"}, "values": {"sites": {"Hf1": {"Vzz_1e21_V_per_m2": -13.2, "asymmetry": 0.77, "isotope": "177Hf", "quadrupole_coupling_size_MHz": 1079, "highest_NQR_line_MHz": 216}, "Hf2": {"Vzz_1e21_V_per_m2": 9.34, "asymmetry": 0.33, "isotope": "177Hf", "quadrupole_coupling_size_MHz": 761, "highest_NQR_line_MHz": 161}, "N1": {"Vzz_1e21_V_per_m2": -1.62, "asymmetry": 0.4, "Vzz_axis": "at 37° to its shortest bond (to Hf)", "isotope": "14N", "quadrupole_coupling_size_MHz": 0.802, "highest_NQR_line_MHz": 0.682}, "N2": {"Vzz_1e21_V_per_m2": -1.04, "asymmetry": 0.28, "Vzz_axis": "at 52° to its shortest bond (to Hf)", "isotope": "14N", "quadrupole_coupling_size_MHz": 0.514, "highest_NQR_line_MHz": 0.422}}}, "ground_state": {"method": "r²SCAN", "program": "dft", "energy_above_hull_meV_per_atom": 63, "magnetic_order": "none"}, "notes_on_the_results": {"notes": ["By Löwdin's projections, N1's p orbital along the axis of Vzz holds 1.43 electrons, and the two across it 1.39 each on average; N2's p orbital along the axis of Vzz holds 1.41 electrons, and the two across it 1.39 each on average. These counts move charge from anions to cations, so they compare only between sites with like neighbours, and to about 0.03 electron. In our tests an imbalance of under 0.2 electron followed the gradient poorly.", "At Hf1 and Hf2, a coarser mesh of k-points may change the gradient by up to a quarter, or by 0.04 × 10²¹ V/m² where it is small.", "The remaining notes are on the crystal's structure and ground state.", "Another structure of this formula, one from the Materials Project in space group R3m, lies 10 meV per atom below the crystal."]}, "run_times": {"this_property": ["r²SCAN single point with electric field gradients, 2 runs (7 atoms): 21 s (1,920 k-points) and 38 s (4,704 k-points) on 16 vCPUs (AMD EPYC).", "r²SCAN single point (7 atoms, 1,024 k-points): 16 s on 16 vCPUs (AMD EPYC).", "Together these used 20 vCPU-minutes."]}}